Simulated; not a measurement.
{"formula": "MnCoGe", "space_group": "P-62m", "property": "optical response and colour of a metal", "method": {"name": "r²SCAN", "program": "dft", "known_error": "In our tests on 21 metals, its reflectance near 633 nm missed the measured one by 4 percentage points in the median, but by 19 to 28 in copper, TiN and AuAl₂, and in an earlier test by 38 in VN."}, "notes": ["The spectrum is that of independent particles, without local fields or spin–orbit coupling. The free electrons' damping isn't calculated, but taken as 0.1 eV. The transitions between bands are smeared by 0.1 eV, and their lifetimes, which would smooth peaks and dips, are left out.", "A reflectance is a flat surface's at normal incidence, and the colour is that of its mirror reflection in daylight. They and ε are means over polarisations. The film is free-standing and has that mean ε, and the sunlight is AM1.5G. The sphere is far smaller than the wavelength, and a value for a range is a mean over photon energy.", "These are the figures of the magnetic order that is given, and can change much with that order. The plasma energy and colour can be far off if the moments are false.", "The lowest plasmon is taken as the first energy at which ε₁ rises through zero with an ε₂ under 2, or under 5 if that zero is sharp. The strongest peak of energy loss can lie far higher. Over 8 eV ε₁ often grazes zero, so the plasmon can be many eV wide, and another zero could have counted. Its energy hasn't been tested against measurement.", "The remaining notes are on the crystal's structure and ground state.", "r²SCAN can give a metal moments that are too large, or that the real one lacks, and can choose the wrong order.", "r²SCAN's large moments on Mn made several metals' volumes over 5% too large in our tests."], "values": {"unscreened_plasma_energy_of_free_electrons_eV": 3.39, "least_unscreened_plasma_energy_over_polarisations_eV": 3.16, "polarisation_of_plasmon_and_onset": "along c", "lowest_plasmon_eV": 20.5, "interband_onset_eV": null, "reflectance_percent": {"450 nm": 57, "550 nm": 58, "633 nm": 55, "650 nm": 55}, "permittivity_at_633_nm": {"ε1": 8.7, "ε2": 28}, "interband_ε2": {"0.5 eV": 24, "0.75 eV": 22, "1 eV": 23, "1.25 eV": 19, "1.5 eV": 26, "2 eV": 28, "3 eV": 14, "5 eV": 9.3}, "colour_CIELAB": {"L*": 80, "a*": -3, "b*": 0, "C*": 3}, "sunlight_absorbed_by_an_opaque_piece_percent": 45, "daylight_through_a_10_nm_film_percent": 15, "width_of_hyperbolic_range_eV": 0.0, "absorption_of_a_small_sphere_in_water_um2_per_um3": {"400 to 700 nm": 12, "700 to 1350 nm": 4.1}, "mean_interband_ε2_from_800_to_2500_nm": 22}, "structure": {"cell": {"a": 6.469, "c": 3.261}, "sites": [["Mn", "3f", 0.4007, 0, 0], ["Co", "3g", 0.74, 0, 0.5], ["Ge", "1a", 0, 0, 0], ["Ge", "2d", "1/3", "2/3", 0.5]], "relaxed_in": "r²SCAN", "starting_structure": "a calculated one from the Alexandria database"}, "ground_state": {"method": "r²SCAN", "program": "dft", "energy_above_hull_meV_per_atom": 0, "magnetic_order": "ferromagnetic"}, "notes_on_the_results": {"notes": ["The free electrons' plasma energy is 3.39 eV (3.2 across c and 3.8 along c). The plasmon is given for light polarised along c, where the crystal conducts best. That polarisation's ε₁ first rises through zero at 0.83 eV, but with an ε₂ of 25 that is too damped to count as a plasmon. The lowest zero that is sharp, or has little loss, is the plasmon at 20.50 eV.", "Up to 8 eV, the mean ε₂ of the transitions between bands has local peaks of 29 at 2.2 eV and 10 at 4.6 eV. For light polarised along c, the ε₂ of the transitions between bands is already over 1 at 0.3 eV, the lowest energy that is looked at, so no onset is given. A clear window, in which it stays under 1 just above the plasmon, is looked for only where the plasmon lies under 5 eV.", "At 633 nm, depending on the polarisation, it reflects 58% across c and 49% along c, a contrast of 9 points.", "Between 0.5 and 5 eV, a small sphere of it in water absorbs with its most prominent peak at 3.72 eV, where its cross-section for each volume is 42 μm² per μm³ and ε is −0.31 + 7.4i for the polarisation that absorbs most. The sphere's plasmon needs ε₁ near −3.5 and a small ε₂.", "From 2.29 eV to 2.78 eV, ε₁ is negative for one polarisation and positive for another, and that is the widest of several such stretches. But to count as hyperbolic it has to be larger in size than ε₂ in both, and no such range is 0.05 eV wide. Within that stretch it comes nearest at 2.64 eV, where ε is −7.2 + 18i across c and 2.6 + 20i along c."]}, "run_times": {"this_property": ["r²SCAN single point with independent-particle optics (9 atoms, 960 k-points, 68 empty bands, k·p interpolation between the k-points, spin-polarised): 51 min on 4 vCPUs (AMD EPYC)."]}}